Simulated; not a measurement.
{"formula": "CoRu5Ir6", "space_group": "Immm", "property": "Bader charges", "method": {"name": "r²SCAN, with Bader's analysis of the density", "program": "our DFT code", "known_error": "In our tests on over 100 crystals, our DFT code's and VASP's mean charges of an element differed by 0.01 e in the median, and by about 0.3 e at most, in perchlorates, where our DFT code's match a calculation with all the electrons."}, "notes": ["A Bader charge is not an oxidation state: in a salt it's usually smaller, and in an alloy it also counts how the atoms share the space.", "Our own script averages the atoms' charges, and gives any maximum of the density on a bond between two like atoms of a non-metal or metalloid to those atoms.", "Electrons between the atoms, as in an electride, count as an atom's unless the density has a maximum there.", "The values leave out spin–orbit coupling.", "The remaining notes are on the crystal's structure and ground state.", "r²SCAN puts the magnetic metals Cr, Fe and Co too low in energy beside many of their compounds, so one that has been made can seem unstable, most of all where that element is among its competing phases.", "r²SCAN can give a metal moments that are too large, or that the real one lacks, and can choose the wrong order."], "values": {"mean_charges_e": {"Co": 0.49, "Ru": 0.26, "Ir": -0.3}, "mean_basin_volumes_Å3": {"Co": 9.8, "Ru": 12.8, "Ir": 15.1}}, "structure": {"cell": {"a": 3.793, "b": 7.605, "c": 11.389}, "sites": [["Co", "2a", 0, 0, 0], ["Ru", "2d", 0.5, 0, 0.5], ["Ru", "4i", 0, 0, 0.3305], ["Ru", "4j", 0.5, 0, 0.1669], ["Ir", "4h", 0, 0.2501, 0.5], ["Ir", "8l", 0, 0.2498, 0.1663]], "relaxed_in": "r²SCAN", "starting_structure": "a calculated one from the Alexandria database"}, "ground_state": {"method": "r²SCAN", "program": "our DFT code", "energy_above_hull_meV_per_atom": 40, "magnetic_order": "antiferromagnetic"}, "run_times": {"this_property": ["Our DFT code, r²SCAN single point with Bader charges (24 atoms, 270 k-points, spin-polarised): 2.5 min on 16 vCPUs (AMD EPYC)."]}}